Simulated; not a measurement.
{"formula": "Hf3ZrS8", "space_group": "R-3m", "property": "Seebeck coefficient against doping and temperature", "of": {"carriers": "electrons"}, "method": {"name": "Boltzmann equation at a constant relaxation time, on HSE06's bands with spin–orbit coupling, as our own script fitted them to its levels and r²SCAN's", "program": "The DFT code and BoltzTraP2 26.3.1", "known_error": "In our only tests with gaps over 1 eV in r²SCAN, on three oxides and TiCoSb, whose gaps reach 2.2 eV, it fell short of all 14 measured coefficients, typically by a third."}, "notes": ["BoltzTraP2 interpolated the bands from 226 k-points that symmetry leaves distinct, and misses further points near the edges by about 2 meV.", "Each mass is that of one parabolic band with as many electrons and the same conductivity or Seebeck coefficient.", "The values without an axis are for grains of all orientations side by side.", "While one sign of carrier conducts, the coefficient depends on how the relaxation time changes with energy, and not on its length. The second set of values has scattering in proportion to the density of states, which in doped crystals missed measurements by more, nearly always falling short, and sometimes had the wrong sign.", "The highest power factor is sought among the dopings of 10¹⁷ to 10²¹ per cm³ that give the coefficient the carriers' own sign, and leave the Fermi level within 0.5 eV of the gap.", "Doping only moves the Fermi level in the static crystal's bands, which is crude at 10²¹ per cm³. Phonon drag and polarons are left out, and whether the crystal can be so doped or so heated isn't calculated.", "The remaining notes are on the crystal's structure and ground state.", "The gap in r²SCAN+rVV10 is typically 20 to 30% too narrow, by our tests."], "caution": "Some of these results are doubtful; see the notes after them.", "structure": {"cell": {"a": 7.289, "c": 18.011}, "sites": [["Hf", "9d", 0.5, 0, 0.5], ["Zr", "3b", 0, 0, 0.5], ["S", "6c", 0, 0, 0.2463], ["S", "18h", 0.1653, 0.8347, 0.0868]], "relaxed_in": "r²SCAN+rVV10", "starting_structure": "a calculated one from the Alexandria database"}, "values": {"net_doping_per_cm3": [1e+18, 1e+19, 1e+20, 1e+21], "seebeck_coefficient_microvolt_per_K": {"300 K": [-527, -332, -158, -46], "600 K": [-630, -433, -242, -88], "900 K": [-687, -489, -295, -123]}, "seebeck_coefficient_with_scattering_by_density_of_states_microvolt_per_K": {"300 K": [-450, -259, -105, -23], "600 K": [-562, -365, -182, -48], "900 K": [-622, -424, -233, -73]}, "seebeck_coefficient_by_axis_microvolt_per_K": {"a": {"300 K": [-528, -333, -158, -47], "600 K": [-632, -435, -244, -91], "900 K": [-690, -492, -298, -127]}, "c": {"300 K": [-523, -328, -154, -40], "600 K": [-623, -425, -234, -76], "900 K": [-674, -476, -281, -104]}}, "conductivity_over_relaxation_time_1e18_per_ohm_m_s": {"300 K": [0.051, 0.51, 5.0, 47], "600 K": [0.05, 0.5, 4.9, 46], "900 K": [0.048, 0.48, 4.7, 44]}, "conductivity_over_relaxation_time_by_axis_1e18_per_ohm_m_s": {"a": {"300 K": [0.061, 0.6, 6.0, 58], "600 K": [0.06, 0.6, 5.9, 56], "900 K": [0.058, 0.58, 5.8, 55]}, "c": {"300 K": [0.032, 0.32, 3.1, 26], "600 K": [0.03, 0.3, 2.9, 25], "900 K": [0.027, 0.27, 2.7, 23]}}, "undoped_seebeck_coefficient_microvolt_per_K": {"900 K": -229}, "undoped_seebeck_coefficient_with_scattering_by_density_of_states_microvolt_per_K": {"900 K": -468}, "undoped_seebeck_coefficient_by_axis_microvolt_per_K": {"a": {"900 K": -445}, "c": {"900 K": 267}}, "undoped_conductivity_over_relaxation_time_1e18_per_ohm_m_s": {"900 K": 0.00048}, "undoped_conductivity_over_relaxation_time_by_axis_1e18_per_ohm_m_s": {"a": {"900 K": 0.0005}, "c": {"900 K": 0.00044}}, "undoped_carriers_of_each_sign_per_cm3": {"900 K": 6100000000000000.0}, "fermi_level_above_the_conduction_band_bottom_eV": {"300 K": [-0.09, -0.02, 0.06, 0.25], "600 K": [-0.24, -0.12, 0.02, 0.24], "900 K": [-0.41, -0.23, -0.04, 0.22]}, "conductivity_mass_in_electron_masses": {"300 K": [0.55, 0.55, 0.56, 0.6], "600 K": [0.57, 0.57, 0.57, 0.61], "900 K": [0.59, 0.59, 0.59, 0.64]}, "seebeck_mass_in_electron_masses": {"300 K": [1.3, 1.3, 1.4, 1.5], "600 K": [1.4, 1.4, 1.5, 1.5], "900 K": [1.5, 1.5, 1.5, 1.6]}, "highest_power_factor_over_relaxation_time_1e10_W_per_m_K2_s": {"300 K": 13, "600 K": 39, "900 K": 67}, "doping_at_that_power_factor_per_cm3": {"300 K": 2e+20, "600 K": 5e+20, "900 K": 8e+20}, "seebeck_coefficient_at_that_power_factor_microvolt_per_K": {"300 K": -111, "600 K": -129, "900 K": -140}, "gap_of_these_bands_eV": 1.69}, "ground_state": {"method": "r²SCAN+rVV10", "program": "dft", "energy_above_hull_meV_per_atom": 8, "magnetic_order": "none"}, "notes_on_the_results": {"notes": ["The bands are r²SCAN's, corrected by a fit to HSE06's own levels at 34 k-points. Near the edges the fit misses a point that is left out of it by about 4 meV, on average.", "The bands have a gap of 1.69 eV, against a gap of 1.20 eV in r²SCAN with spin–orbit coupling.", "Within 0.3 eV of their bottom, the conduction bands have minima at Γ (one valley, shared by 2 bands) and at Γ (one valley, 0.05 eV higher).", "The undoped values hang on the gap, and the coefficient above all on the assumption that electrons and holes have the same relaxation time. At 900 K they hold only for a perfect crystal, since a real one's defects can outnumber so few carriers. At 900 K the coefficient can be tens of μV/K off, since the sums count no state over 18 kT from the Fermi level. At 300 and 600 K the gap is too wide for the sums to give them."]}, "run_times": {"this_property": ["r²SCAN single point, 2 runs (12 atoms): 9 s (50 k-points) and 12 s (5×5×5 k-mesh) on 4 vCPUs (AMD EPYC).", "r²SCAN single point with band energies, 2 runs (12 atoms, 50 k-points): 11 s (bands at 11 k-points) and 16 s (bands at 33 k-points) on 4 vCPUs (AMD EPYC).", "r²SCAN+SOC single point with band energies, 6 runs (12 atoms, 50 k-points): from 7 s (bands at 19 k-points) to 75 s (bands at 102 k-points) on 16 vCPUs, summing to 2.6 min.", "Gaussian-process model of a hybrid's correction to the bands, 3 runs: 1 to 2 s each on 4 vCPUs (AMD EPYC), summing to 5 s.", "HSE06+SOC single point with band energies, 2 runs (12 atoms, 16 k-points, light settings): 4.6 min (bands at 12 k-points) and 7.0 min (bands at 18 k-points) on 16 vCPUs (Intel Xeon).", "BoltzTraP2, band interpolation and Boltzmann transport (12 atoms, 11 bands, 226 irreducible k-points): 3 s on 4 vCPUs (AMD EPYC).", "BoltzTraP2, band interpolation and search for valleys (12 atoms, 11 bands, 226 irreducible k-points): 2 s on 4 vCPUs (AMD EPYC).", "Together these used 3.9 vCPU-hours."]}}